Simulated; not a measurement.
{"formula": "Y4Sb3", "space_group": "I-43d", "property": "surface energy and work function", "of": {"face": "(1 0 0)", "termination": "half a plane of Sb, with 2 Y at 0.66 Å beneath it as cut"}, "method": {"name": "r²SCAN+rVV10 on a slab", "program": "dft", "known_error": "In our r²SCAN tests on four faces of Fe and Ni, work functions were 0.25 to 1.0 eV too low, and Fe's mean surface energy matched measurement; other magnets' are untested."}, "notes": ["The slab was started in the crystal's magnetic order, and no other was tried at the face.", "The surface stress is rough: in our test on one face of a metal, it went from 0.8 to 1.9 N/m with the mesh and the thickness.", "The cut leaves half of one plane on each side, and a face that ends in a whole plane can have very different values.", "The cut breaks 18.9 Y–Sb (3.08 to 3.29 Å) and 4.7 Y–Y (3.52 Å) bonds per nm², for the two new faces together.", "The slab is bare and stoichiometric. A learned potential (PET-OMat) chose its cut and starting positions, from which r²SCAN+rVV10 relaxed it. A reconstruction may have been missed, and no other thickness was tried.", "The values leave out spin–orbit coupling."], "caution": "Some of these results are doubtful; see the notes after them.", "values": {"surface_energy_J_per_m2": 1.15, "work_function_eV": 3.53, "tensile_surface_stress_averaged_over_directions_N_per_m": 0.5, "outer_atoms_move_out_from_slab_middle_A": {"Sb": -0.04}}, "structure": {"cell": {"a": 9.19}, "sites": [["Y", "16c", 0.0724, 0.0724, 0.0724], ["Sb", "12a", 0.375, 0, 0.25]], "relaxed_in": "r²SCAN+rVV10", "starting_structure": "a calculated one from the Materials Project", "slab": {"atoms": 42, "thickness_A": 13.8, "surface_cell": {"a": 9.19, "b": 9.19, "gamma": 90.0}}}, "ground_state": {"method": "r²SCAN+rVV10", "program": "dft", "energy_above_hull_meV_per_atom": 34, "magnetic_order": "ferromagnetic"}, "notes_on_the_results": {"notes": ["The final run lies 0.03 J/m² above the end of the relaxation, so it may be in another state of its spins or orbitals, in which the atoms weren't relaxed.", "The final run leaves forces of up to 0.10 eV/Å, so the moves are rough.", "Another cut of this face gives 1.08 J/m², as the mean of its two sides.", "Another cut of this face gives 1.06 J/m², as the mean of its two sides.", "The remaining notes are on the crystal's structure and ground state.", "DFT often gives a metal weak moments that the real one lacks, so this one's may not be real."]}, "run_times": {"this_property": ["The learned potential PET-OMat, first guess at the structure, which DFT may not use (14 atoms): 9 s on 4 vCPUs (Intel Xeon).", "The learned potential PET-OMat, screening and relaxations of candidate slabs, 3 runs (at most 96 atoms): from 50 s (1 face) to 2.4 min (8 faces) on 16 vCPUs (AMD EPYC), summing to 4.5 min.", "r²SCAN+rVV10 relaxation in a fixed cell, 6 runs (spin-polarised, cell with vacuum): from 3.2 min (42 atoms, 16 k-points, 5 steps) to 12 min (56 atoms, 15 k-points, 5 steps) on 16 vCPUs (AMD EPYC), summing to 42 min.", "r²SCAN+rVV10 relaxation in a fixed cell, 2 runs (84 atoms, spin-polarised, cell with vacuum): 5.2 min (8 k-points, 5 steps) and 8.1 min (9 k-points, 6 steps) on 32 vCPUs (AMD EPYC).", "r²SCAN+rVV10 single point, 14 runs (spin-polarised): from 2.0 min (14 atoms, 490 k-points) to 15 min (84 atoms, 18 k-points, cell with vacuum) on 16 vCPUs (AMD EPYC), summing to 99 min.", "Together these used 46 vCPU-hours.", "These runs were for 8 cuts of its faces together."]}}